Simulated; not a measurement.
{"fragment": "Al(N(CH3)2)2Cl", "formula": "AlC4H12N2Cl", "face": "NiAl(110)", "about": "Part of a network of reactions for the thermal atomic layer deposition of NiAl on itself. The slab was cut from the crystal at rev-vdW-DF2's lattice (a = 2.881 Å), and is 6.2 Å thick, with its lowest 50% of atoms held and Al and Ni outermost. In rev-vdW-DF2 it had the lowest surface energy of 8 endings of 5 low-index faces that aren't polar, each in its smallest cell, at chemical potentials midway between those of the film's equilibria with its two neighbouring solids. In rev-vdW-DF2's tests of this slab with Cl, CO and an adatom, a finer k-mesh than the energies' moved an energy of adsorption by up to 0.02 eV (1.2%), a wider cell (where the site was the same) by 0.01 eV (1.1%), and more held layers by 0.04 eV (2.9%), where the percentages are of those energies' mean size.", "method": "Plane-wave PAW DFT. rev-vdW-DF2 made the structures and vibrations, from starts that learned potentials proposed, and r²SCAN+rVV10, optB88-vdW and RPBE are single points on those structures. optB88-vdW is close kin to rev-vdW-DF2, so their agreement shows little, and RPBE has no dispersion, so it binds large fragments too weakly. A star marks what is adsorbed. Each fragment is alone in its cell on a clean face, where a film that grows is crowded and rough. Energies are electronic, with no zero-point energy unless they say so. The slab is Al32Ni32, with its lowest 32 atoms held, in a cell of 0.94 nm² by 22.5 Å, with a dipole correction. Its k-mesh is 2×2 shifted for structures and 3×3 for energies, which are extrapolated from a Gaussian smearing of 0.2 eV. Each energy had a search for lower electronic states. rev-vdW-DF2's also tested for a magnet, and the other methods have spin only where it found one. Free molecules and solids were relaxed in rev-vdW-DF2 too, in cells and meshes of their own, and each method has one cutoff for them and the slab. Atoms count as bonded within 1.22 times the sum of their covalent radii plus 0.1 Å, and hollows of different stacking aren't told apart. Wavenumbers are with the slab held still, so by the reduced mass the stretch of a bond to one of its atoms is too low, by up to about half where that atom is much the lighter.", "search": "The learned potential PET-MAD relaxed 64 starts, which were made by docking it at random sites. It then tried 32 changes to the lowest. Another learned potential relaxed 96 more starts. DFT relaxed 2 of the proposed structures.", "known_errors": ["Against 9 binding energies of H, O and small molecules on Ru, Rh and Ir, derived from measurements, the mean absolute error was 0.33 eV (29% of the mean size) in rev-vdW-DF2, 0.49 (43%) in r²SCAN+rVV10, 0.33 (29%) in optB88-vdW and 0.29 (25%) in RPBE. In rev-vdW-DF2, all of them were too strong. RPBE's error is mostly that of NH₃ and two alkanes, which it binds too weakly or not at all. In rev-vdW-DF2, 7 differences between them of over 0.2 eV (0.61 on average) were 25% off, and 100% had the right sign. So rev-vdW-DF2 missed our pass mark (0.2 eV and 25%, with differences under 50% off and 85% right in sign). Trends between faces are barely tested. No measured case had a halogen, a precursor or a large ligand, or was on Mo or a compound.", "In all 26 whole reactions that were checked against tabulated enthalpies (of metal halides, carbonyls and RuO₄), all four methods put the way from the gaseous precursor to the film too far uphill, by a mean 1.6 to 1.9 eV a molecule (47% to 57% of the mean size). Their spread doesn't show this error, and how it's shared among the steps is unknown.", "A random 75 early fragments were searched again, about three times as hard and from another seed. In rev-vdW-DF2 that found a state over 0.1 eV lower (3% of a mean formation energy) in 6 of them, by at most 0.8 eV. The larger ones among them had had about 50 to 65 starts on PET-MAD, where later ones have 112."], "adsorption_energy_eV": {"reaction": "Al(N(CH3)2)2Cl(g) → Al(N(CH3)2)2Cl*", "rev-vdW-DF2": -2.66, "r²SCAN+rVV10": -2.87, "optB88-vdW": -2.78, "RPBE": -1.04, "range": "1.83 eV, 78% of their mean size (0.21 eV without RPBE)", "signs": "agree"}, "formation_energy_eV": {"reaction": "Al(solid) + 4 CH4(g) + 2 NH3(g) + HCl(g) → Al(N(CH3)2)2Cl* + 5.5 H2(g)", "rev-vdW-DF2": -0.48, "r²SCAN+rVV10": -0.23, "optB88-vdW": -0.92, "RPBE": 2.16, "range": "3.08 eV, 325% of their mean size (0.69 eV without RPBE)", "signs": "differ, but only by RPBE's"}, "desorption": {"about": "Whole, by detailed balance with an ideal gas, assuming that every collision sticks with no barrier, on 15 sites a nm². It may react sooner. The adsorbate's atoms vibrate harmonically on a rigid slab, with imaginary modes and those under 50 cm⁻¹ raised to that, which understates the entropy of what is loosely bound.", "°C": [200, 300, 400], "rev-vdW-DF2_zero_point_change_on_adsorbing_eV": 0.05, "free_energy_of_adsorption_at_10_Pa_eV": {"rev-vdW-DF2": [-1.08, -0.77, -0.45], "r²SCAN+rVV10": [-1.29, -0.97, -0.65], "optB88-vdW": [-1.2, -0.88, -0.57], "RPBE": [0.54, 0.86, 1.18]}, "log10_rate_constant_per_s": {"rev-vdW-DF2": [-7.7, -3.0, 0.4], "r²SCAN+rVV10": [-9.9, -4.7, -1.2], "optB88-vdW": [-9.0, -4.0, -0.5], "RPBE": [9.6, 11.4, 12.6], "range": [19.5, 16.1, 13.8], "range_without_RPBE": [2.2, 1.7, 1.6]}}, "in_rev-vdW-DF2": {"bonded": "Al to 2 Al and 1 Ni; N to 1 Al (×2)", "bonds_to_the_slab_Å": {"Al1–Ni(s)": [2.36], "Al1–Al(s)": [2.9, 2.9], "N6–Al(s)": [2.06], "N15–Al(s)": [2.06]}, "own_bonds_Å": {"Al1–N6": 1.98, "C2–N6": 1.49, "N6–C7": 1.48, "Al1–N15": 1.98, "C11–N15": 1.49, "N15–C16": 1.48, "Al1–Cl20": 2.17}, "bader_charge_e": -0.33, "bader_charges_e": {"Al1": 2.24, "C2": 0.28, "N6": -1.48, "C7": 0.29, "C11": 0.29, "N15": -1.48, "C16": 0.29, "Cl20": -0.83}, "work_function_eV": {"clean": 4.89, "with_it": 4.32}, "d_band_centre_of_the_bonded_atoms_when_clean_eV": -1.53, "largest_move_of_a_slab_atom_Å": 0.34, "wavenumbers_cm-1": "57 58 77 81 139 150 176 186 197 198 210 231 251 260 269 281 333 355 360 431 434 475 501 520 874 880 1012 1015 1073 1076 1082 1087 1135 1138 1200 1201 1379 1382 1408 1412 1413 1418 1429 1431 1432 1444 1450 1460 2892 2896 2903 2906 2947 2950 2973 2973 2992 2996 2996 3005", "poses_and_their_eV_above_it_on_the_structures_mesh": [["Al to 2 Al and 1 Ni; N to 1 Al (×2)", 0.0], ["Al to 2 Al and 1 Ni; N to 1 Al (×2)", 0.12]], "structure_Å": "Al1 0.00 0.00 2.12; C2 2.18 -1.66 3.05; H3 2.73 -2.62 2.93; H4 2.05 -1.44 4.12; H5 2.80 -0.87 2.60; N6 0.87 -1.76 2.37; C7 0.10 -2.83 3.05; H8 -0.86 -3.00 2.54; H9 0.67 -3.78 3.02; H10 -0.09 -2.57 4.10; C11 -2.31 1.49 3.05; H12 -3.39 1.68 2.94; H13 -2.05 1.44 4.12; H14 -1.77 2.34 2.61; N15 -1.95 0.22 2.37; C16 -2.70 -0.87 3.04; H17 -2.39 -0.96 4.10; H18 -2.53 -1.83 2.53; H19 -3.78 -0.65 3.02; Cl20 0.91 1.29 3.61; Al(s) -2.27 0.32 0.33; Al(s) 1.06 -2.03 0.34; Ni(s) 0.24 0.34 -0.21"}, "run_times": ["a search for a fragment's poses with the learned potential PET-MAD (84 atoms): 179 s on 16 vCPUs (AMD EPYC).", "relaxations with a learned potential, and not DFT (84 atoms): 15 s on one shared H100.", "rev-vdW-DF2 relaxation of a slab, 3 runs (64 to 84 atoms): 23 to 96 s each on 16 vCPUs (AMD EPYC, Intel Xeon).", "rev-vdW-DF2 single point on a slab, with a search for lower electronic states, 3 runs (64 to 84 atoms): 11 to 184 s each on 16 vCPUs (AMD EPYC).", "r²SCAN+rVV10 single point on a slab, with a search for lower electronic states, 2 runs (64 to 84 atoms): 71 to 146 s each on 16 vCPUs (AMD EPYC).", "optB88-vdW single point on a slab, with a search for lower electronic states, 2 runs (64 to 84 atoms): 18 to 27 s each on 16 vCPUs (AMD EPYC).", "RPBE single point on a slab, with a search for lower electronic states, 2 runs (64 to 84 atoms): 17 to 64 s each on 16 vCPUs (AMD EPYC, Intel Xeon).", "rev-vdW-DF2 force constants of an adsorbate by finite differences in the DFT code, 4 runs (84 atoms): 268 to 397 s each on 16 vCPUs (AMD EPYC, Intel Xeon)."]}